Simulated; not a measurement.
{"formula": "Mn2SiO4", "space_group": "Pnma", "property": "the elastic constants, and the bulk, shear and Young's moduli", "method": {"name": "small strains, starting from the crystal as relaxed in vdW-DF-cx", "program": "VASP 6.6.1", "run_in": "vdW-DF-cx", "as_run": ["VASP strained the relaxed crystal, in vdW-DF-cx."], "in_general": "The cell is strained slightly along each independent direction, its atoms are relaxed, and the elastic constants are read from the stresses, in the ground state's own method and magnetic order. The moduli are Hill's means for a dense polycrystal at 0 K. They say how a perfect crystal gives at first, and nothing of when it yields or breaks. Our DFT code, VASP or ABINIT gives the forces and stresses, and our own scripts fit the constants to them. Outside our DFT code they also relax the atoms, and they correct VASP's stress for its cutoff."}, "notes": ["VASP strained the relaxed crystal, in vdW-DF-cx."], "values": {"bulk_modulus_in_GPa": 123, "shear_modulus_in_GPa": 44, "Young's_modulus_in_GPa": 118}, "structure": {"cell": {"a": 10.473, "b": 6.24, "c": 4.897}, "sites": [["Mn", "4a", 0, 0, 0], ["Mn", "4c", 0.2172, 0.25, 0.4815], ["Si", "4c", 0.4027, 0.25, 0.9263], ["O", "4c", 0.0491, 0.25, 0.7124], ["O", "4c", 0.4059, 0.25, 0.2597], ["O", "8d", 0.1653, 0.5385, 0.2835]], "relaxed_in": "vdW-DF-cx", "starting_structure": "a measured one from the Crystallography Open Database"}, "notes_on_the_results": {"notes": ["Elastic constants in GPa (atoms relaxed under strains of about 1%, x along a and y in the plane of a and b): C₁₁ = 149, C₁₂ = 89.9, C₁₃ = 83.8, C₂₂ = 201, C₂₃ = 96.7, C₃₃ = 237, C₄₄ = 41.3, C₅₅ = 45.4, C₆₆ = 32.9.", "A polycrystal, by Hill's mean: bulk modulus 123 GPa, shear modulus 43.9 GPa, Young's modulus 118 GPa, Poisson's ratio 0.34."]}, "run_times": {"this_calculation": ["The learned potential PET-OMat, finite-difference Hessian to precondition DFT's relaxation, 7 runs (28 atoms): 11 to 13 s each on 4 vCPUs (Intel Xeon), summing to 87 s.", "VASP, vdW-DF-cx relaxation in a fixed cell for the elastic constants, 7 runs (28 atoms, 60 k-points, spin-polarised): from 9.3 min (2 steps) to 24 min (5 steps) on 32 vCPUs (AMD EPYC), summing to 1.9 h.", "Together these used 62 vCPU-hours."]}}